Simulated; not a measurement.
{"formula": "FeCu3Zn4", "space_group": "P4/mmm", "property": "orbital make-up of the electronic states", "method": {"name": "r²SCAN, with Löwdin's projections of the states", "program": "our DFT code", "known_error": "In our tests on 61 crystals, our DFT code and VASP agreed within 0.05 eV on a centre and 1 point on a share nine times in ten, but another choice of orbitals often changes a share by 10 to 60% of itself, and typically moves a centre by 0.1 eV, or by 0.3 for an early metal's d and 0.7 for a metal's p."}, "notes": ["Our DFT code projects the states on free atoms' orbitals, made orthogonal by Löwdin's method, and our own script averages over energy, so counts and shares are approximate.", "A shell's centre is the mean energy of the middle 80% of its filled states, over all its element's atoms, and its marks are the means around their 10% and 90% points. Its count includes its share of the bonds, so a formally empty shell has one too.", "In our tests against measurement (in arXiv:1505.05245 and arXiv:2007.11150), r²SCAN put the d states of Zn and Cd 1.6 to 3.2 eV too high.", "Energies are from the Fermi level, and states are counted down to −12 eV, or −17 for Zn 3d. A shell may have gaps between its marks, so its centre is a mean and needn't be a level. Weight in a distant band can pull a mark far out, and the centre too.", "Densities of states are of both spins, and are converged to about 5%, except beside narrow peaks and in dips. Those at the Fermi level are averaged over about 0.1 eV, so beside a steep edge they take in its tail.", "The remaining notes are on the crystal's structure and ground state.", "r²SCAN puts the magnetic metals Cr, Fe and Co too low in energy beside many of their compounds, so one that has been made can seem unstable, most of all where that element is among its competing phases.", "r²SCAN can give a metal moments that are too large, or that the real one lacks, and can choose the wrong order."], "caution": "Some of these results are doubtful; see the notes after them.", "structure": {"cell": {"a": 2.638, "c": 14.35}, "sites": [["Fe", "1a", 0, 0, 0], ["Cu", "1b", 0, 0, 0.5], ["Cu", "2g", 0, 0, 0.2529], ["Zn", "2h", 0.5, 0.5, 0.1287], ["Zn", "2h", 0.5, 0.5, 0.3763]], "relaxed_in": "r²SCAN", "starting_structure": "a calculated one from the Alexandria database"}, "values": {"filled_shells": {"Fe 3d": {"electrons_per_atom": 6.9, "centre_eV": -2.73, "lower_mark_eV": -4.5, "upper_mark_eV": -0.8}, "Cu 3d": {"electrons_per_atom": 9.8, "centre_eV": -3.41, "lower_mark_eV": -4.6, "upper_mark_eV": -2.6}, "Zn 3d": {"electrons_per_atom": 10.0, "centre_eV": -7.76, "lower_mark_eV": -8.3, "upper_mark_eV": -7.1}}, "states_at_the_fermi_level_per_eV_per_atom": 0.32, "mean_states_per_eV_per_atom_in_ranges_from_the_fermi_level": {"−1.5 to 0 eV": 0.39, "−0.3 to 0 eV": 0.33, "0 to 0.3 eV": 0.31, "0 to 1.5 eV": 0.31}, "shares_at_the_fermi_level_percent": {"Fe 3d": 30, "Cu 3d": 8, "Zn 3d": 1, "the rest": 61}, "states_at_the_fermi_level_per_eV_per_atom_of_its_element": {"Fe 3d": 0.75, "Cu 3d": 0.07, "Zn 3d": 0.008}}, "ground_state": {"method": "r²SCAN", "program": "our DFT code", "energy_above_hull_meV_per_atom": 31, "magnetic_order": "antiferromagnetic", "kind_of_order_is_decided_in_this_method": false}, "notes_on_the_results": {"notes": ["Within 1.5 eV of the Fermi level the density of states, per eV and atom and averaged over about 0.1 eV, is highest (0.46) at −1.30 eV. Within 1.5 eV of the Fermi level it is lowest (0.27) at +1.00 eV.", "The rest of the states lies in shells that aren't named, such as most elements' outer s, or in no orbital, as between the atoms. At the Fermi level it is so large that the named shells are a poor description. Most metals' empty p shells aren't projected on, so their neighbours' counts and shares take in part of that weight.", "The remaining notes are on the crystal's structure and ground state.", "The magnetic order is undecided, since the lowest states are too close to rank with confidence."]}, "run_times": {"this_property": ["Our DFT code, r²SCAN single point with density of states (16 atoms, 507 k-points, 1,875-point k-mesh for the density of states, spin-polarised): 48 s on 16 vCPUs (AMD EPYC)."]}}